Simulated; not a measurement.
{"formula": "Gd3FeAlS7", "space_group": "P6_3", "property": "Bader charges", "method": {"name": "r²SCAN, with Bader's analysis of the density", "program": "our DFT code", "known_error": "In our tests on over 100 crystals, our DFT code's and VASP's mean charges of an element differed by 0.01 e in the median, and by about 0.3 e at most, in perchlorates, where our DFT code's match a calculation with all the electrons."}, "notes": ["Sites are numbered by element in the order of the structure's list, and are given only where an element's atoms differ by 0.05 e or more.", "A Bader charge is not an oxidation state: in a salt it's usually smaller, and in an alloy it also counts how the atoms share the space.", "Our own script averages the atoms' charges, and gives any maximum of the density on a bond between two like atoms of a non-metal or metalloid to those atoms.", "The remaining notes are on the crystal's structure and ground state.", "r²SCAN can choose the wrong magnetic order, or give one to a crystal that really has none."], "caution": "Some of these results are doubtful; see the notes after them.", "values": {"mean_charges_e": null}, "structure": {"cell": {"a": 9.702, "c": 6.155}, "sites": [["Gd", "6c", 0.1531, 0.3773, 0], ["Fe", "2a", 0, 0, 0.3249], ["Al", "2b", "1/3", "2/3", 0.4238], ["S", "2b", "1/3", "2/3", 0.7859], ["S", "6c", 0.0924, 0.5706, 0.2719], ["S", "6c", 0.1, 0.2357, 0.5839]], "relaxed_in": "r²SCAN", "starting_structure": "a calculated one from the Open Quantum Materials Database"}, "ground_state": {"method": "r²SCAN", "program": "our DFT code", "energy_above_hull_meV_per_atom": 8, "magnetic_order": "ferrimagnetic", "kind_of_order_is_decided_in_this_method": false}, "notes_on_the_results": {"notes": ["A run for this analysis departs from the ground state's: the energy differs by over 25 meV per atom and a moment differs by 3.35 μB. So one of the two isn't converged, or they are in different states. For that reason its figures, which follow, don't count as the crystal's values.", "Bader charges, in e, as each element's mean: Gd +1.96, Fe +0.92, Al +2.36 and S −1.31.", "Where an element's atoms differ, their charges by site are: S1 −1.41, S2 −1.40 and S3 −1.19.", "The atoms' regions have mean volumes, in Å³, of: Gd 16.6, Fe 11.0, Al 4.9 and S 26.5.", "The remaining notes are on the crystal's structure and ground state.", "The magnetic order is undecided, since the lowest states are too close to rank with confidence.", "In its magnetic order, a distortion strains the crystal by up to 0.4% and shifts atoms by up to 0.03 Å, which is averaged out in the structure that is given.", "Without a U, the gap in r²SCAN of a compound with moments on an open d shell can be several times too narrow."]}, "run_times": {"this_property": ["Our DFT code, r²SCAN single point with Bader charges (24 atoms, 96 k-points, spin-polarised): 7.0 min on 16 vCPUs (AMD EPYC)."]}}